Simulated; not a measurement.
{"fragment": "HCO", "formula": "CHO", "covered_by": "(Cp)*, 3 in the cell, or 1.9 a nm²", "abbreviations": {"Cp": "cyclopentadienyl, C5H5"}, "face": "Rh(111)", "about": "Part of a network of reactions for the thermal atomic layer deposition of Rh on itself. The slab was cut from the crystal at rev-vdW-DF2's lattice (a = 3.811 Å), and is 6.6 Å thick, with its lowest 50% of atoms held. In rev-vdW-DF2's tests of this slab with Cl, CO and an adatom, a finer k-mesh than the energies' moved an energy of adsorption by up to 0.01 eV (0.6%), a wider cell (where the site was the same) by 0.04 eV (2.1%), and more held layers by 0.06 eV (3.0%), where the percentages are of those energies' mean size. The clean slab has no moment in rev-vdW-DF2, but r²SCAN+rVV10 has a magnetic state that is 3 meV an atom lower, which isn't used.", "method": "Plane-wave PAW DFT in our DFT code. rev-vdW-DF2 made the structures and vibrations, from starts that learned potentials proposed, and r²SCAN+rVV10, optB88-vdW and RPBE are single points on those structures. optB88-vdW is close kin to rev-vdW-DF2, so their agreement shows little. RPBE has no dispersion, so it binds large fragments too weakly, to the slab and to each other. A star marks what is adsorbed. Energies are electronic, with no zero-point energy unless they say so. PET-MAD ran with D3 dispersion. The slab is Rh100, with its lowest 50 atoms held, in a cell of 1.57 nm² by 22.5 Å, with a dipole correction. Its k-mesh is 2×2 shifted for structures and 3×3 for energies, which are extrapolated from a Gaussian smearing of 0.2 eV. Each energy had a search for lower electronic states. rev-vdW-DF2's also tested for a magnet, and the other methods have spin only where it found one. In a bond or a structure the slab's atoms are marked (s) and the layer's (l), and z is from the slab's highest atom under the layer alone. Atoms count as bonded within 1.22 times the sum of their covalent radii plus 0.1 Å, and hollows of different stacking aren't told apart. Wavenumbers are with the slab held still, so by the reduced mass the stretch of a bond to one of its atoms is too low, by up to about half where that atom is much the lighter. The layer is held still too, so the stretch of a heavy atom's bond to one of its light atoms can be several times too low. The layer's copies are spectators, and whatever the equation names is added to them. Every structure has that same count, which stay whole on the slab but are arranged anew, and its energy is taken against the layer alone, as its own search arranged it, which needn't be the lowest way. What is added can squeeze the spectators into the rest of a small cell, which can cost more than on a wide face at this coverage. Only a metal atom that is added, bare or in a complex, may bond to spectators, and not if one of its ligands is their like. Any other bond to one counts as another species, and so as another step. Whether such a layer would form, or last at a process's temperature, isn't tested here.", "the_layer_alone_in_rev-vdW-DF2": {"copies_by_their_bonds": {"C to 1 Rh (×5)": 3}}, "known_errors": ["Against 9 binding energies of H, O and small molecules on Ru, Rh and Ir, derived from measurements, the mean absolute error was 0.33 eV (29% of the mean size) in rev-vdW-DF2, 0.49 (43%) in r²SCAN+rVV10, 0.33 (29%) in optB88-vdW and 0.29 (25%) in RPBE. In rev-vdW-DF2, all of them were too strong. RPBE's error is mostly that of NH₃ and two alkanes, which it binds too weakly or not at all. In rev-vdW-DF2, 7 differences between them of over 0.2 eV (0.61 on average) were 25% off, and 100% had the right sign. So rev-vdW-DF2 missed our pass mark (0.2 eV and 25%, with differences under 50% off and 85% right in sign). Trends between faces are barely tested. No measured case had a halogen, a precursor or a large ligand, or was on Mo or a compound.", "That check is of clean faces. Among spectators only two values were checked, water's binding among O on Ru and CO's barrier to burning among O on Rh (with 0.44 of a layer, against the measured 0.5), and the mean absolute error was 0.18 eV (20% of the mean size) in rev-vdW-DF2, 0.33 (37%) in r²SCAN+rVV10, 0.18 (21%) in optB88-vdW and 0.27 (30%) in RPBE. These are too few for a pass.", "A lower arrangement may exist. A fragment that is no step's reactant has seldom had such a start.", "Of 161 random states and tops on covered faces, a search twice as long from another seed found one lower by over 0.1 eV for 29 (18%), by 1.12 eV at most, and only a higher one for 25. It found one for 1 of the 2 that had none.", "In 14 random cases with no spin in the narrower cells, VASP's r²SCAN+rVV10 gave the saddles' heights over their two ends within 0.008 eV of this program's on average (1.0% of their mean size), and 0.04 eV at worst."], "search": "The learned potential PET-MAD relaxed 73 starts, and then 32 changes to the lowest. Some were set aside, as it broke up (10 starts); it bonded to a spectator (5 starts). Another learned potential relaxed the lowest again. DFT relaxed 4 of the proposed structures.", "reaction": "CH4(g) + H2O(g) → HCO* + 2.5 H2(g)", "its_energy_eV": {"covered": {"rev-vdW-DF2": 1.15, "r²SCAN+rVV10": 1.23, "optB88-vdW": 1.11, "RPBE": 2.0, "range": "0.89 eV, 65% of their mean size (0.12 eV without RPBE)", "signs": "agree"}}, "in_rev-vdW-DF2": {"bonded": "C to 2 Rh; O to 1 Rh", "bonds_to_the_slab_Å": {"C1–Rh(s)": [2.05, 2.09], "O3–Rh(s)": [2.11]}, "own_bonds_Å": {"C1–H2": 1.11, "C1–O3": 1.3}, "bader_charge_e": -0.48, "bader_charges_e": {"C1": 0.49, "H2": 0.04, "O3": -1.02}, "work_function_eV": {"the_layer_alone": 4.02, "with_it": 4.07}, "wavenumbers_cm-1": "197 220 295 339 510 684 1158 1205 2828", "to_the_nearest_spectators_Å": ["H2–H(l) 2.20", "O3–H(l) 2.32", "O3–H(l) 2.46"], "structure_Å": "C1 0.00 0.00 1.45; H2 0.01 -0.75 2.28; O3 -0.07 1.24 1.84; Rh(s) -1.35 -0.37 -0.10; Rh(s) 1.31 -0.39 -0.08; Rh(s) -0.03 2.00 -0.13; H(l) -1.68 -2.15 2.47; H(l) -1.39 3.05 2.42; H(l) 2.27 1.75 2.43"}, "notes": ["So that value says nothing of the layer's effect, and isn't given."], "run_times": ["a search for a fragment's layers with the learned potential PET-MAD (160 atoms): 1,438 s on 16 vCPUs (AMD EPYC).", "anneals by molecular dynamics, and relaxations with a learned potential, and not DFT (130 atoms): 100 s on one shared H100.", "relaxations with a learned potential, and not DFT, 2 runs (130 to 133 atoms): 1 to 3 s each on one shared H100.", "rev-vdW-DF2 relaxation of a slab in our DFT code, 8 runs (130 to 133 atoms): 118 to 358 s each on 16 vCPUs (AMD EPYC, Intel Xeon).", "rev-vdW-DF2 single point on a slab in our DFT code, with a search for lower electronic states, 4 runs (130 to 133 atoms): 82 to 938 s each on 16 vCPUs (AMD EPYC).", "a search for a fragment's poses with the learned potential PET-MAD (103 atoms): 408 s on 16 vCPUs (Intel Xeon).", "a search for a fragment's poses among spectators with the learned potential PET-MAD (133 atoms): 443 s on 16 vCPUs (AMD EPYC).", "r²SCAN+rVV10 single point on a slab in our DFT code, with a search for lower electronic states, 2 runs (130 to 133 atoms): 442 to 539 s each on 16 vCPUs (AMD EPYC, Intel Xeon).", "optB88-vdW single point on a slab in our DFT code, with a search for lower electronic states, 2 runs (130 to 133 atoms): 140 to 389 s each on 16 vCPUs (AMD EPYC, Intel Xeon).", "RPBE single point on a slab in our DFT code, with a search for lower electronic states, 2 runs (130 to 133 atoms): 91 to 123 s each on 16 vCPUs (AMD EPYC).", "rev-vdW-DF2 force constants of an adsorbate by finite differences in our DFT code (133 atoms): 1,263 s on 16 vCPUs (Intel Xeon)."]}